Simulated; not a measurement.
{"step": "cyclo[CCCHCH2CHCCHCH]* → CCHCH2CHCCHCHC*", "face": "Pt(111)", "about": "Part of a network of reactions for the thermal atomic layer deposition of Pt on itself. The slab was cut from the crystal at rev-vdW-DF2's lattice (a = 3.954 Å), and is 6.8 Å thick, with its lowest 50% of atoms held. In rev-vdW-DF2's tests of this slab with Cl, CO and an adatom, a finer k-mesh than the energies' moved an energy of adsorption by up to 0.02 eV (1.5%), a wider cell (where the site was the same) by 0.03 eV (1.7%), and more held layers by 0.04 eV (2.7%), where the percentages are of those energies' mean size.", "method": "Plane-wave PAW DFT in our DFT code. rev-vdW-DF2 made the structures and vibrations, from starts that learned potentials proposed, and r²SCAN+rVV10, optB88-vdW and RPBE are single points on those structures. optB88-vdW is close kin to rev-vdW-DF2, so their agreement shows little, and RPBE has no dispersion, so it binds large fragments too weakly. A star marks what is adsorbed. Each fragment is alone in its cell on a clean face, where a film that grows is crowded and rough. Energies are electronic, with no zero-point energy unless they say so. The slab is Pt76, with its lowest 38 atoms held, in a cell of 1.29 nm² by 25 Å, with a dipole correction. Its k-mesh is 2×2 shifted for structures and 3×3 shifted for energies, which are extrapolated from a Gaussian smearing of 0.2 eV. Each energy had a search for lower electronic states. rev-vdW-DF2's also tested for a magnet, and the other methods have spin only where it found one. Wavenumbers are with the slab held still, so by the reduced mass the stretch of a bond to one of its atoms is too low, by up to about half where that atom is much the lighter. Reactants and products are each at their lowest found, and apart, from runs that aren't among those timed here. Atoms count as bonded within 1.22 times the sum of their covalent radii plus 0.1 Å, and hollows of different stacking aren't told apart.", "search": "The learned potential PET-MAD began 18 scans and 40 guesses with the bonds half made, and refined the lowest, which it also tried at 24 other places. Another learned potential climbed from 32 copies of the lowest tops. DFT tried 2 of the lowest paths, and a lower one may exist. Moves between sites and conformers are taken to be faster than the step. One calculator jumped between all these structures, which is the likely cause of any warning on its trajectory's energy.", "known_errors": ["Against 15 barriers of small molecules on Ru, Rh, Ir and NiAl, derived from measurements (three are those of functionals that match molecular beams, one of them RPBE), the mean absolute error was 0.41 eV (46% of the mean size) in rev-vdW-DF2, 0.50 (55%) in r²SCAN+rVV10, 0.35 (39%) in optB88-vdW and 0.16 (18%) in RPBE. On average rev-vdW-DF2 put the 7 from the gas 0.56 eV (77%) too low, the 5 splittings on the surface 0.29 eV (31%) too low and the 3 recombinations 0.28 eV (22%) too high. In rev-vdW-DF2, 29 differences between them of over 0.2 eV (0.87 on average) were 58% off, and 86% had the right sign. So rev-vdW-DF2 missed our pass mark (0.2 eV and 25%, with differences under 50% off and 85% right in sign). RPBE met it. Trends between faces are barely tested. No measured case had a halogen, a precursor or a large ligand, or was on Mo or a silicide.", "A random 162 steps were searched again on PET-MAD alone, about three times as hard and from another seed. In rev-vdW-DF2 its top was over 0.1 eV lower (about 14% of a typical barrier) in 24, and that much higher in 11. Only 10 of the lower ones were converged saddles that lead to the products, and those were at most 0.5 eV lower.", "As a test of the program alone, VASP made r²SCAN+rVV10 single points on the same structures for 1099 steps of smaller fragments without spin. Its barriers differed from our DFT code's by a mean 0.004 eV (0.6% of their mean size), and by at most 0.03."], "outcome": "The top is a saddle that was converged on DFT's forces, with a negative curvature along its mode. DFT relaxations from its two sides gave the structures before and after it. Those could stop at 0.05 eV/Å, so either may be a shelf and no true minimum.", "top_above_the_reactants_eV": {"rev-vdW-DF2": 1.03, "r²SCAN+rVV10": 1.03, "optB88-vdW": 0.99, "RPBE": 0.97, "range": "0.06 eV, 6% of their mean size (0.04 eV without RPBE)"}, "reaction_energy_eV": {"rev-vdW-DF2": -0.67, "r²SCAN+rVV10": -0.81, "optB88-vdW": -0.71, "RPBE": -0.81, "range": "0.14 eV, 19% of their mean size (0.14 eV without RPBE)", "signs": "agree"}, "rates": {"about": "By transition-state theory, at kT/h over the highest in free energy of the top and the two sides, with no tunnelling, diffusion or count of equivalent paths. Where two fragments meet, a constant is per site, and is to be multiplied by both coverages. The adsorbate's atoms vibrate harmonically on a rigid slab, with imaginary modes and those under 50 cm⁻¹ raised to that, which understates the entropy of what is loosely bound.", "°C": [200, 300, 400], "forward": {"rev-vdW-DF2_zero_point_change_to_the_top_eV": -0.06, "rev-vdW-DF2_prefactor_over_the_top_at_300_°C_per_s": "1.8e+13", "log10_rate_constant_per_s": {"rev-vdW-DF2": [2.8, 4.7, 6.0], "r²SCAN+rVV10": [2.8, 4.7, 6.0], "optB88-vdW": [3.2, 5.0, 6.3], "RPBE": [3.5, 5.2, 6.5], "range": [0.7, 0.5, 0.5], "range_without_RPBE": [0.4, 0.3, 0.3]}}, "backward": {"rev-vdW-DF2_zero_point_change_to_the_top_eV": -0.04, "rev-vdW-DF2_prefactor_over_the_top_at_300_°C_per_s": "8.1e+12", "log10_rate_constant_per_s": {"rev-vdW-DF2": [-4.8, -1.7, 0.5], "r²SCAN+rVV10": [-6.3, -2.9, -0.5], "optB88-vdW": [-4.9, -1.8, 0.4], "RPBE": [-5.6, -2.4, -0.1], "range": [1.5, 1.2, 1.0], "range_without_RPBE": [1.5, 1.2, 1.0]}}}, "in_rev-vdW-DF2": {"apart": {"cyclo[CCCHCH2CHCCHCH]*": "C to 2 Pt (×3); C to 1 Pt (×4)", "CCHCH2CHCCHCHC*": "C to 3 Pt (×2); C to 2 Pt; C to 1 Pt (×2)"}, "along_the_path": {"before": {"eV_against_the_top_on_the_structures_mesh": -0.95, "parting_C1–C2_Å": 1.43, "bonded": "C to 2 Pt (×3); C to 1 Pt (×2)"}, "top": {"eV_against_the_top_on_the_structures_mesh": 0.0, "parting_C1–C2_Å": 1.98, "bonded": "C to 2 Pt (×2); C to 3 Pt; C to 1 Pt (×2)"}, "after": {"eV_against_the_top_on_the_structures_mesh": -1.59, "parting_C1–C2_Å": 3.12, "bonded": "C to 3 Pt (×2); C to 1 Pt (×4); C to 2 Pt"}}, "at_the_top": {"bonds_to_the_slab_Å": {"C1–Pt(s)": [1.94, 2.05], "C2–Pt(s)": [1.99, 2.08, 2.34], "C3–Pt(s)": [2.17], "C8–Pt(s)": [2.09], "C10–Pt(s)": [2.05, 2.11]}, "own_bonds_Å": {"C2–C3": 1.43, "C3–C5": 1.52, "C5–C8": 1.54, "C8–C10": 1.49, "C10–C11": 1.47, "C1–C13": 1.44, "C11–C13": 1.37}, "bader_charge_e": -0.24, "bader_charges_e": {"C1": -0.17, "C2": -0.23, "C3": -0.03, "C5": 0.05, "C8": -0.03, "C10": -0.12, "C11": -0.01, "C13": 0.01}, "work_function_eV": {"clean": 5.95, "with_it": 4.79}, "d_band_centre_of_the_bonded_atoms_when_clean_eV": -2.18, "largest_move_of_a_slab_atom_Å": 0.23, "wavenumbers_cm-1": "550i 128 193 230 258 284 341 388 397 423 431 485 538 578 611 714 727 772 825 862 882 889 953 966 1007 1094 1097 1121 1148 1166 1198 1288 1331 1334 1394 1439 2849 2944 2972 3005 3054 3083", "structure_Å": "C1 0.00 0.00 1.43; C2 -1.73 0.96 1.27; C3 -2.29 1.99 2.08; H4 -3.19 1.70 2.65; C5 -1.48 3.09 2.76; H6 -1.14 2.70 3.75; H7 -2.17 3.92 2.98; C8 -0.26 3.63 2.01; H9 0.19 4.47 2.56; C10 0.74 2.59 1.64; C11 1.18 1.65 2.67; H12 1.76 2.03 3.52; C13 0.79 0.34 2.58; H14 1.05 -0.42 3.31; Pt(s) -0.05 -1.47 0.16; Pt(s) -0.14 1.51 0.05; Pt(s) -2.63 -0.36 0.08; Pt(s) -2.95 2.58 0.10; Pt(s) -0.68 4.30 0.08; Pt(s) 2.06 3.14 0.17"}}, "run_times": ["a search for a fragment's poses with the learned potential PET-MAD (90 atoms): 940 s on 16 vCPUs (Intel Xeon).", "a search for a step's saddles with the learned potential PET-MAD (90 atoms): 468 s on 16 vCPUs (Intel Xeon).", "rev-vdW-DF2 search for a saddle and its ends in our DFT code, with the learned potential PET-MAD choosing the steps, 2 runs (90 atoms): 731 to 1,195 s each on 16 vCPUs (AMD EPYC, Intel Xeon).", "rev-vdW-DF2 relaxation of a slab in our DFT code (76 atoms): 85 s on 16 vCPUs (Intel Xeon).", "rev-vdW-DF2 single point on a slab in our DFT code, with a search for lower electronic states, 3 runs (76 to 90 atoms): 26 to 1,527 s each on 16 vCPUs (AMD EPYC, Intel Xeon).", "r²SCAN+rVV10 single point on a slab in our DFT code, with a search for lower electronic states, 2 runs (76 to 90 atoms): 201 to 559 s each on 16 vCPUs (AMD EPYC, Intel Xeon).", "optB88-vdW single point on a slab in our DFT code, with a search for lower electronic states, 2 runs (76 to 90 atoms): 89 to 106 s each on 16 vCPUs (AMD EPYC).", "RPBE single point on a slab in our DFT code, with a search for lower electronic states, 2 runs (76 to 90 atoms): 88 to 111 s each on 16 vCPUs (AMD EPYC, Intel Xeon).", "searches for saddles and their ends with a learned potential, and not DFT (90 atoms): 22 s on one shared H100.", "rev-vdW-DF2 force constants of an adsorbate by finite differences in our DFT code, 3 runs (90 atoms): 652 to 1,193 s each on 16 vCPUs (AMD EPYC)."]}